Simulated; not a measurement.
{"series": "A free film of a compound in the phase non-polar orthorhombic (Pbcn) with (010) faces, 6 layers of cations thick, at its crystal's own lattice, with 2 × (H2O taken up) on each face of the cell", "what_changes": "the compound", "about": "These values are gathered from the members' own records, and the series may have further members that aren't given here. A pair of members is compared in the methods that have both. The methods disagree on it if two put it in opposite orders, each by more than any stated margin, and it's otherwise too close to tell if one is within that margin. Signs are counted likewise. A percentage is null where the mean size is within the margin. Agreement between methods doesn't show that they're right.", "quantities": [{"quantity": "the mean surface energy of its two faces, against free H2O at 0 K, in J/m²", "methods_and_checks": ["Single points, in VASP unless another code is named, on r²SCAN+rVV10 structures that the learned potential PET-MAD searched, at 0 K with static nuclei. One-shot HSE06 is HSE06's energy and levels on r²SCAN+rVV10's orbitals, without self-consistency. r²SCAN+rVV10's adsorption energies of water, with no vibrations, against 10 heats measured on oxides' powders: 39% off on average (our mark is 25%), and 10 are too large in size; the changes between them are 59% off (mark 50%), and 26 of 33 go the right way. This missed our marks. r²SCAN+rVV10's adsorption energies of water and ammonia, with no vibrations, against 6 from thermal desorption off single faces of TiO2 and MgO: 24% off on average (our mark is 25%), and 5 are too large in size; the changes between them are 40% off (mark 50%), and 6 of 6 go the right way. This met our marks. r²SCAN+rVV10's surface energies with water, against 7 measured on powders: 62% off on average (our mark is 25%), and 0 are too large in size; the changes between them are 92% off (mark 50%), and 13 of 17 go the right way. This missed our marks. A search with twice the effort, from another seed, found a lower form, by over 0.02 J/m², in 3 of 34 films with an ending or moved ions that keep their phase. The largest gain was 0.09 J/m², or 8% of their mean surface energy. The records give the forms so found, but a film with no such start may have missed as much."], "members": [{"member": "HfO2", "note": "A film that we count as having left this phase is 0.18 J/m² lower in r²SCAN+rVV10. Any faces with which it leaves its phase are passed over, so its faces needn't be those that it has at other thicknesses.", "r²SCAN+rVV10": -0.098, "r²SCAN": -0.135, "PBEsol": -0.219, "LDA": -0.506, "one-shot HSE06": -0.029, "HSE06": -0.034}, {"member": "ZrO2", "note": "A film that we count as having left this phase is 0.47 J/m² lower in r²SCAN+rVV10. ZrO2's free Pbcn crystal isn't quite a minimum in r²SCAN+rVV10. Any faces with which it leaves its phase are passed over, so its faces needn't be those that it has at other thicknesses.", "r²SCAN+rVV10": -0.034, "r²SCAN": -0.078, "PBEsol": -0.142, "LDA": -0.394, "one-shot HSE06": 0.015, "HSE06": 0.01}, {"member": "Hf0.5Zr0.5O2", "note": "A film that we count as having left this phase is 0.31 J/m² lower in r²SCAN+rVV10. Any faces with which it leaves its phase are passed over, so its faces needn't be those that it has at other thicknesses. The bare film that its change counts from is only metastable, 0.08 J/m² over one that has left the phase, in r²SCAN+rVV10.", "r²SCAN+rVV10": -0.073, "r²SCAN": -0.112, "PBEsol": -0.187, "LDA": -0.458, "one-shot HSE06": -0.015, "HSE06": -0.021}], "agreement": {"margin": 0.02, "all methods": {"on_each_member's_sign": {"agree": 1, "disagree": 0, "too_close_to_tell": 2}, "on_each_pair's_order": {"agree": 2, "disagree": 0, "too_close_to_tell": 1}}, "r²SCAN against r²SCAN+rVV10": {"on_each_member's_sign": {"agree": 3, "disagree": 0}, "on_each_pair's_order": {"agree": 3, "disagree": 0}, "mean_difference": -0.04, "mean_absolute_difference_as_percent_of_the_mean_size": 58.5, "mean_absolute_difference_in_changes_between_members_as_percent_of_their_mean_size": 10.9}, "PBEsol against r²SCAN+rVV10": {"on_each_member's_sign": {"agree": 3, "disagree": 0}, "on_each_pair's_order": {"agree": 3, "disagree": 0}, "mean_difference": -0.114, "mean_absolute_difference_as_percent_of_the_mean_size": 167.3, "mean_absolute_difference_in_changes_between_members_as_percent_of_their_mean_size": 20.3}, "LDA against r²SCAN+rVV10": {"on_each_member's_sign": {"agree": 3, "disagree": 0}, "on_each_pair's_order": {"agree": 3, "disagree": 0}, "mean_difference": -0.384, "mean_absolute_difference_as_percent_of_the_mean_size": 562.4, "mean_absolute_difference_in_changes_between_members_as_percent_of_their_mean_size": 75.0}, "one-shot HSE06 against r²SCAN+rVV10": {"on_each_member's_sign": {"agree": 1, "disagree": 0, "too_close_to_tell": 2}, "on_each_pair's_order": {"agree": 2, "disagree": 0, "too_close_to_tell": 1}, "mean_difference": 0.0587, "mean_absolute_difference_as_percent_of_the_mean_size": 85.9, "mean_absolute_difference_in_changes_between_members_as_percent_of_their_mean_size": 31.3}, "HSE06 against r²SCAN+rVV10": {"on_each_member's_sign": {"agree": 2, "disagree": 0, "too_close_to_tell": 1}, "on_each_pair's_order": {"agree": 2, "disagree": 0, "too_close_to_tell": 1}, "mean_difference": 0.0533, "mean_absolute_difference_as_percent_of_the_mean_size": 78.0, "mean_absolute_difference_in_changes_between_members_as_percent_of_their_mean_size": 31.2}}}, {"quantity": "the film's energy over the compound's usual crystal, against free H2O at 0 K, in meV per cation", "methods_and_checks": ["Single points, in VASP unless another code is named, on r²SCAN+rVV10 structures that the learned potential PET-MAD searched, at 0 K with static nuclei. One-shot HSE06 is HSE06's energy and levels on r²SCAN+rVV10's orbitals, without self-consistency. r²SCAN+rVV10's adsorption energies of water, with no vibrations, against 10 heats measured on oxides' powders: 39% off on average (our mark is 25%), and 10 are too large in size; the changes between them are 59% off (mark 50%), and 26 of 33 go the right way. This missed our marks. r²SCAN+rVV10's adsorption energies of water and ammonia, with no vibrations, against 6 from thermal desorption off single faces of TiO2 and MgO: 24% off on average (our mark is 25%), and 5 are too large in size; the changes between them are 40% off (mark 50%), and 6 of 6 go the right way. This met our marks. r²SCAN+rVV10's surface energies with water, against 7 measured on powders: 62% off on average (our mark is 25%), and 0 are too large in size; the changes between them are 92% off (mark 50%), and 13 of 17 go the right way. This missed our marks. A search with twice the effort, from another seed, found a lower form, by over 0.02 J/m², in 3 of 34 films with an ending or moved ions that keep their phase. The largest gain was 0.09 J/m², or 8% of their mean surface energy. The records give the forms so found, but a film with no such start may have missed as much."], "members": [{"member": "HfO2", "note": "A film that we count as having left this phase is 0.18 J/m² lower in r²SCAN+rVV10. Any faces with which it leaves its phase are passed over, so its faces needn't be those that it has at other thicknesses.", "r²SCAN+rVV10": 94.4, "r²SCAN": 56.9, "PBEsol": 75.1, "LDA": 50.5, "one-shot HSE06": 57.7, "HSE06": 56.4}, {"member": "ZrO2", "note": "A film that we count as having left this phase is 0.47 J/m² lower in r²SCAN+rVV10. ZrO2's free Pbcn crystal isn't quite a minimum in r²SCAN+rVV10. Any faces with which it leaves its phase are passed over, so its faces needn't be those that it has at other thicknesses.", "r²SCAN+rVV10": 133.2, "r²SCAN": 104.7, "PBEsol": 121.0, "LDA": 91.3, "one-shot HSE06": 112.5, "HSE06": 114.7}, {"member": "Hf0.5Zr0.5O2", "note": "A film that we count as having left this phase is 0.31 J/m² lower in r²SCAN+rVV10. Any faces with which it leaves its phase are passed over, so its faces needn't be those that it has at other thicknesses. The bare film that its change counts from is only metastable, 0.08 J/m² over one that has left the phase, in r²SCAN+rVV10.", "r²SCAN+rVV10": 112.5, "r²SCAN": 77.4, "PBEsol": 95.9, "LDA": 71.7, "one-shot HSE06": 78.1, "HSE06": 78.6}], "agreement": {"margin": 3.0, "all methods": {"on_each_member's_sign": {"agree": 3, "disagree": 0}, "on_each_pair's_order": {"agree": 3, "disagree": 0}}, "r²SCAN against r²SCAN+rVV10": {"on_each_member's_sign": {"agree": 3, "disagree": 0}, "on_each_pair's_order": {"agree": 3, "disagree": 0}, "mean_difference": -33.7, "mean_absolute_difference_as_percent_of_the_mean_size": 29.7, "mean_absolute_difference_in_changes_between_members_as_percent_of_their_mean_size": 23.2}, "PBEsol against r²SCAN+rVV10": {"on_each_member's_sign": {"agree": 3, "disagree": 0}, "on_each_pair's_order": {"agree": 3, "disagree": 0}, "mean_difference": -16.0, "mean_absolute_difference_as_percent_of_the_mean_size": 14.1, "mean_absolute_difference_in_changes_between_members_as_percent_of_their_mean_size": 18.3}, "LDA against r²SCAN+rVV10": {"on_each_member's_sign": {"agree": 3, "disagree": 0}, "on_each_pair's_order": {"agree": 3, "disagree": 0}, "mean_difference": -42.2, "mean_absolute_difference_as_percent_of_the_mean_size": 37.2, "mean_absolute_difference_in_changes_between_members_as_percent_of_their_mean_size": 8.0}, "one-shot HSE06 against r²SCAN+rVV10": {"on_each_member's_sign": {"agree": 3, "disagree": 0}, "on_each_pair's_order": {"agree": 3, "disagree": 0}, "mean_difference": -30.6, "mean_absolute_difference_as_percent_of_the_mean_size": 27.0, "mean_absolute_difference_in_changes_between_members_as_percent_of_their_mean_size": 41.2}, "HSE06 against r²SCAN+rVV10": {"on_each_member's_sign": {"agree": 3, "disagree": 0}, "on_each_pair's_order": {"agree": 3, "disagree": 0}, "mean_difference": -30.1, "mean_absolute_difference_as_percent_of_the_mean_size": 26.6, "mean_absolute_difference_in_changes_between_members_as_percent_of_their_mean_size": 50.3}}}, {"quantity": "the film's gap, in eV", "methods_and_checks": ["Single points, in VASP unless another code is named, on r²SCAN+rVV10 structures that the learned potential PET-MAD searched, at 0 K with static nuclei. One-shot HSE06 is HSE06's energy and levels on r²SCAN+rVV10's orbitals, without self-consistency. The crystals' ionisation energies in HSE06, one-shot or self-consistent, against 9 from photoemission on oxides and GaN: 7% off on average (our mark is 10%), and 3 are too large in size; the changes between them are 71% off (mark 50%), and 24 of 27 go the right way. This missed our marks. A search with twice the effort, from another seed, found a lower form, by over 0.02 J/m², in 3 of 34 films with an ending or moved ions that keep their phase. The largest gain was 0.09 J/m², or 8% of their mean surface energy. The records give the forms so found, but a film with no such start may have missed as much. With hydrogen on the faces, the levels depend on which of several nearly tied arrangements is lowest. In 33 of our first 94 watered films with several forms, those within 0.1 eV of each other differed by over 0.5 eV in the vacuum's step, and by up to 1.9 eV, or 30% of an ionisation energy. One-shot gaps are wider than self-consistent ones by 10% in TiO2, 32% in CeO2, and within 5% of them in our other compounds that had both."], "members": [{"member": "HfO2", "note": "A film that we count as having left this phase is 0.18 J/m² lower in r²SCAN+rVV10. Any faces with which it leaves its phase are passed over, so its faces needn't be those that it has at other thicknesses.", "r²SCAN+rVV10": 5.36, "one-shot HSE06": 6.6, "HSE06": 6.49}, {"member": "ZrO2", "note": "A film that we count as having left this phase is 0.47 J/m² lower in r²SCAN+rVV10. ZrO2's free Pbcn crystal isn't quite a minimum in r²SCAN+rVV10. Any faces with which it leaves its phase are passed over, so its faces needn't be those that it has at other thicknesses.", "r²SCAN+rVV10": 4.91, "one-shot HSE06": 6.14, "HSE06": 6.05}, {"member": "Hf0.5Zr0.5O2", "note": "A film that we count as having left this phase is 0.31 J/m² lower in r²SCAN+rVV10. Any faces with which it leaves its phase are passed over, so its faces needn't be those that it has at other thicknesses. The bare film that its change counts from is only metastable, 0.08 J/m² over one that has left the phase, in r²SCAN+rVV10.", "r²SCAN+rVV10": 4.84, "one-shot HSE06": 6.09, "HSE06": 5.99}], "agreement": {"margin": 0.05, "all methods": {"on_each_member's_sign": {"agree": 3, "disagree": 0}, "on_each_pair's_order": {"agree": 2, "disagree": 0, "too_close_to_tell": 1}}, "one-shot HSE06 against r²SCAN+rVV10": {"on_each_member's_sign": {"agree": 3, "disagree": 0}, "on_each_pair's_order": {"agree": 2, "disagree": 0, "too_close_to_tell": 1}, "mean_difference": 1.24, "mean_absolute_difference_as_percent_of_the_mean_size": 24.6, "mean_absolute_difference_in_changes_between_members_as_percent_of_their_mean_size": 3.8}, "HSE06 against r²SCAN+rVV10": {"on_each_member's_sign": {"agree": 3, "disagree": 0}, "on_each_pair's_order": {"agree": 3, "disagree": 0}, "mean_difference": 1.14, "mean_absolute_difference_as_percent_of_the_mean_size": 22.6, "mean_absolute_difference_in_changes_between_members_as_percent_of_their_mean_size": 3.8}}}, {"quantity": "the crystal's ionisation energy through the film's faces, as their mean, in eV", "methods_and_checks": ["Single points, in VASP unless another code is named, on r²SCAN+rVV10 structures that the learned potential PET-MAD searched, at 0 K with static nuclei. One-shot HSE06 is HSE06's energy and levels on r²SCAN+rVV10's orbitals, without self-consistency. The crystals' ionisation energies in HSE06, one-shot or self-consistent, against 9 from photoemission on oxides and GaN: 7% off on average (our mark is 10%), and 3 are too large in size; the changes between them are 71% off (mark 50%), and 24 of 27 go the right way. This missed our marks. A search with twice the effort, from another seed, found a lower form, by over 0.02 J/m², in 3 of 34 films with an ending or moved ions that keep their phase. The largest gain was 0.09 J/m², or 8% of their mean surface energy. The records give the forms so found, but a film with no such start may have missed as much. With hydrogen on the faces, the levels depend on which of several nearly tied arrangements is lowest. In 33 of our first 94 watered films with several forms, those within 0.1 eV of each other differed by over 0.5 eV in the vacuum's step, and by up to 1.9 eV, or 30% of an ionisation energy. One-shot gaps are wider than self-consistent ones by 10% in TiO2, 32% in CeO2, and within 5% of them in our other compounds that had both."], "members": [{"member": "HfO2", "note": "A film that we count as having left this phase is 0.18 J/m² lower in r²SCAN+rVV10. Any faces with which it leaves its phase are passed over, so its faces needn't be those that it has at other thicknesses.", "r²SCAN+rVV10": 6.74, "one-shot HSE06": 7.49, "HSE06": 7.49}, {"member": "ZrO2", "note": "A film that we count as having left this phase is 0.47 J/m² lower in r²SCAN+rVV10. ZrO2's free Pbcn crystal isn't quite a minimum in r²SCAN+rVV10. Any faces with which it leaves its phase are passed over, so its faces needn't be those that it has at other thicknesses.", "r²SCAN+rVV10": 6.29, "one-shot HSE06": 7.04, "HSE06": 7.04}, {"member": "Hf0.5Zr0.5O2", "note": "A film that we count as having left this phase is 0.31 J/m² lower in r²SCAN+rVV10. Any faces with which it leaves its phase are passed over, so its faces needn't be those that it has at other thicknesses. The bare film that its change counts from is only metastable, 0.08 J/m² over one that has left the phase, in r²SCAN+rVV10.", "r²SCAN+rVV10": 6.56, "one-shot HSE06": 7.32, "HSE06": 7.33}], "agreement": {"margin": 0.05, "all methods": {"on_each_member's_sign": {"agree": 3, "disagree": 0}, "on_each_pair's_order": {"agree": 3, "disagree": 0}}, "one-shot HSE06 against r²SCAN+rVV10": {"on_each_member's_sign": {"agree": 3, "disagree": 0}, "on_each_pair's_order": {"agree": 3, "disagree": 0}, "mean_difference": 0.753, "mean_absolute_difference_as_percent_of_the_mean_size": 11.5, "mean_absolute_difference_in_changes_between_members_as_percent_of_their_mean_size": 2.2}, "HSE06 against r²SCAN+rVV10": {"on_each_member's_sign": {"agree": 3, "disagree": 0}, "on_each_pair's_order": {"agree": 3, "disagree": 0}, "mean_difference": 0.757, "mean_absolute_difference_as_percent_of_the_mean_size": 11.6, "mean_absolute_difference_in_changes_between_members_as_percent_of_their_mean_size": 4.4}}}, {"quantity": "the energy of the change from the bare film, against free H2O at 0 K, in eV for each (H2O taken up)", "methods_and_checks": ["Single points, in VASP unless another code is named, on r²SCAN+rVV10 structures that the learned potential PET-MAD searched, at 0 K with static nuclei. One-shot HSE06 is HSE06's energy and levels on r²SCAN+rVV10's orbitals, without self-consistency. r²SCAN+rVV10's adsorption energies of water, with no vibrations, against 10 heats measured on oxides' powders: 39% off on average (our mark is 25%), and 10 are too large in size; the changes between them are 59% off (mark 50%), and 26 of 33 go the right way. This missed our marks. r²SCAN+rVV10's adsorption energies of water and ammonia, with no vibrations, against 6 from thermal desorption off single faces of TiO2 and MgO: 24% off on average (our mark is 25%), and 5 are too large in size; the changes between them are 40% off (mark 50%), and 6 of 6 go the right way. This met our marks. r²SCAN+rVV10's surface energies with water, against 7 measured on powders: 62% off on average (our mark is 25%), and 0 are too large in size; the changes between them are 92% off (mark 50%), and 13 of 17 go the right way. This missed our marks. A search with twice the effort, from another seed, found a lower form, by over 0.02 J/m², in 3 of 34 films with an ending or moved ions that keep their phase. The largest gain was 0.09 J/m², or 8% of their mean surface energy. The records give the forms so found, but a film with no such start may have missed as much."], "members": [{"member": "HfO2", "note": "A film that we count as having left this phase is 0.18 J/m² lower in r²SCAN+rVV10. Any faces with which it leaves its phase are passed over, so its faces needn't be those that it has at other thicknesses.", "r²SCAN+rVV10": -1.465, "r²SCAN": -1.326, "PBEsol": -1.304, "LDA": -1.695, "one-shot HSE06": -1.149, "HSE06": -1.151}, {"member": "Hf0.5Zr0.5O2", "note": "A film that we count as having left this phase is 0.31 J/m² lower in r²SCAN+rVV10. Any faces with which it leaves its phase are passed over, so its faces needn't be those that it has at other thicknesses. The bare film that its change counts from is only metastable, 0.08 J/m² over one that has left the phase, in r²SCAN+rVV10.", "r²SCAN+rVV10": -1.366, "r²SCAN": -1.235, "PBEsol": -1.216, "LDA": -1.596, "one-shot HSE06": -1.081, "HSE06": -1.082}], "agreement": {"margin": 0.03, "all methods": {"on_each_member's_sign": {"agree": 2, "disagree": 0}, "on_each_pair's_order": {"agree": 1, "disagree": 0}}, "r²SCAN against r²SCAN+rVV10": {"on_each_member's_sign": {"agree": 2, "disagree": 0}, "on_each_pair's_order": {"agree": 1, "disagree": 0}, "mean_difference": 0.135, "mean_absolute_difference_as_percent_of_the_mean_size": 9.5, "mean_absolute_difference_in_changes_between_members_as_percent_of_their_mean_size": 8.1}, "PBEsol against r²SCAN+rVV10": {"on_each_member's_sign": {"agree": 2, "disagree": 0}, "on_each_pair's_order": {"agree": 1, "disagree": 0}, "mean_difference": 0.156, "mean_absolute_difference_as_percent_of_the_mean_size": 11.0, "mean_absolute_difference_in_changes_between_members_as_percent_of_their_mean_size": 11.1}, "LDA against r²SCAN+rVV10": {"on_each_member's_sign": {"agree": 2, "disagree": 0}, "on_each_pair's_order": {"agree": 1, "disagree": 0}, "mean_difference": -0.23, "mean_absolute_difference_as_percent_of_the_mean_size": 16.2, "mean_absolute_difference_in_changes_between_members_as_percent_of_their_mean_size": 0.0}, "one-shot HSE06 against r²SCAN+rVV10": {"on_each_member's_sign": {"agree": 2, "disagree": 0}, "on_each_pair's_order": {"agree": 1, "disagree": 0}, "mean_difference": 0.301, "mean_absolute_difference_as_percent_of_the_mean_size": 21.2, "mean_absolute_difference_in_changes_between_members_as_percent_of_their_mean_size": 31.3}, "HSE06 against r²SCAN+rVV10": {"on_each_member's_sign": {"agree": 2, "disagree": 0}, "on_each_pair's_order": {"agree": 1, "disagree": 0}, "mean_difference": 0.299, "mean_absolute_difference_as_percent_of_the_mean_size": 21.1, "mean_absolute_difference_in_changes_between_members_as_percent_of_their_mean_size": 30.3}}}, {"quantity": "the mean surface stress, in N/m", "methods_and_checks": ["Single points, in VASP unless another code is named, on r²SCAN+rVV10 structures that the learned potential PET-MAD searched, at 0 K with static nuclei. One-shot HSE06 is HSE06's energy and levels on r²SCAN+rVV10's orbitals, without self-consistency. It hasn't been checked against measurements. A search with twice the effort, from another seed, found a lower form, by over 0.02 J/m², in 3 of 34 films with an ending or moved ions that keep their phase. The largest gain was 0.09 J/m², or 8% of their mean surface energy. The records give the forms so found, but a film with no such start may have missed as much."], "members": [{"member": "HfO2", "note": "A film that we count as having left this phase is 0.18 J/m² lower in r²SCAN+rVV10. Any faces with which it leaves its phase are passed over, so its faces needn't be those that it has at other thicknesses.", "r²SCAN+rVV10": 0.32}, {"member": "ZrO2", "note": "A film that we count as having left this phase is 0.47 J/m² lower in r²SCAN+rVV10. ZrO2's free Pbcn crystal isn't quite a minimum in r²SCAN+rVV10. Any faces with which it leaves its phase are passed over, so its faces needn't be those that it has at other thicknesses.", "r²SCAN+rVV10": 0.29}, {"member": "Hf0.5Zr0.5O2", "note": "A film that we count as having left this phase is 0.31 J/m² lower in r²SCAN+rVV10. Any faces with which it leaves its phase are passed over, so its faces needn't be those that it has at other thicknesses. The bare film that its change counts from is only metastable, 0.08 J/m² over one that has left the phase, in r²SCAN+rVV10.", "r²SCAN+rVV10": 0.16}]}]}